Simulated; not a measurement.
{"formula": "Mg2NiPdGa4", "space_group": "Amm2", "property": "Bader charges", "method": {"name": "r²SCAN, with Bader's analysis of the density", "program": "our DFT code", "known_error": "In our tests on over 100 crystals, our DFT code's and VASP's mean charges of an element differed by 0.01 e in the median, and by about 0.3 e at most, in perchlorates, where our DFT code's match a calculation with all the electrons."}, "notes": ["A Bader charge is not an oxidation state: in a salt it's usually smaller, and in an alloy it also counts how the atoms share the space.", "Our own script averages the atoms' charges, and gives any maximum of the density on a bond between two like atoms of a non-metal or metalloid to those atoms.", "Electrons between the atoms, as in an electride, count as an atom's unless the density has a maximum there."], "values": {"mean_charges_e": {"Mg": 1.6, "Ni": -1.08, "Pd": -1.49, "Ga": -0.16}, "mean_basin_volumes_Å3": {"Mg": 6.3, "Ni": 17.9, "Pd": 23.8, "Ga": 18.6}}, "structure": {"cell": {"a": 7.139, "b": 3.948, "c": 9.14}, "sites": [["Mg", "2a", 0, 0, 0], ["Mg", "2b", 0.5, 0, 0.1375], ["Ni", "2a", 0, 0, 0.2838], ["Pd", "2b", 0.5, 0, 0.8503], ["Ga", "4c", 0.1857, 0, 0.7097], ["Ga", "4c", 0.2897, 0, 0.425]], "relaxed_in": "r²SCAN", "starting_structure": "a calculated one from the Open Quantum Materials Database"}, "ground_state": {"method": "r²SCAN", "program": "our DFT code", "energy_above_hull_meV_per_atom": 9, "magnetic_order": "none"}, "run_times": {"this_property": ["Our DFT code, r²SCAN single point with Bader charges (8 atoms, 800 k-points): 70 s on 4 vCPUs (AMD EPYC)."]}}